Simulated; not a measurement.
{"formula": "SrCa3Ti4O12", "space_group": "Pm", "property": "orbital make-up of the electronic states", "method": {"name": "r²SCAN, with Löwdin's projections of the states", "program": "our DFT code", "known_error": "In our tests on 61 crystals, our DFT code and VASP agreed within 0.05 eV on a centre and 1 point on a share nine times in ten, but another choice of orbitals often changes a share by 10 to 60% of itself, and typically moves a centre by 0.1 eV, or by 0.3 for an early metal's d and 0.7 for a metal's p."}, "notes": ["Our DFT code projects the states on free atoms' orbitals, made orthogonal by Löwdin's method, and our own script averages over energy, so counts and shares are approximate.", "A shell's centre is the mean energy of the middle 80% of its filled states, over all its element's atoms, and its marks are the means around their 10% and 90% points. Its count includes its share of the bonds, so a formally empty shell has one too.", "What a shell has below the lowest energy that is counted, as in the 2s bands of N, O and F, is left out, so its count can be short.", "Energies are from the valence-band top, and states are counted down to −12 eV. A shell may have gaps between its marks, so its centre is a mean and needn't be a level. Weight in a distant band can pull a mark far out, and the centre too.", "The shares of the highest filled and the lowest empty state are means over any states that are degenerate with them. Those within 0.3 eV can differ, since a flatter band nearby can outweigh that state.", "The rest of the states lies in shells that aren't named, such as most elements' outer s, or in no orbital, as between the atoms. Most metals' empty p shells aren't projected on, so their neighbours' counts and shares take in part of that weight.", "The empty d shells of Sr and Ca are projected on for the shares, and not for the counts.", "The d shells of Sr and Ca are wide enough to take in part of the neighbours' states, so their weight in the filled states can be too high.", "The remaining notes are on the crystal's structure and ground state.", "The gap in r²SCAN is typically 20 to 30% too narrow, by our tests."], "structure": {"cell": {"a": 5.421, "b": 7.679, "c": 5.462, "beta": 89.87}, "sites": [["Sr", "1a", -0.0031, 0, -0.0026], ["Ca", "1a", 0.4854, 0, 0.5129], ["Ca", "1b", 0.497, 0.5, 0.4457], ["Ca", "1b", 0.9851, 0.5, 0.9358], ["Ti", "2c", 0.4865, 0.252, 0.9775], ["Ti", "2c", 0.9892, 0.2535, 0.4719], ["O", "1a", 0.5466, 0, 0.9554], ["O", "1a", 0.926, 0, 0.4778], ["O", "1b", 0.0665, 0.5, 0.4864], ["O", "1b", 0.4225, 0.5, 0.0045], ["O", "2c", 0.2179, 0.2267, 0.7586], ["O", "2c", 0.2865, 0.2126, 0.267], ["O", "2c", 0.7154, 0.291, 0.6954], ["O", "2c", 0.7848, 0.2871, 0.1919]], "relaxed_in": "r²SCAN", "starting_structure": "a calculated one from the Materials Project"}, "values": {"filled_shells": {"Ti 3d": {"electrons_per_atom": 2.0, "centre_eV": -3.08, "lower_mark_eV": -4.0, "upper_mark_eV": -1.4}, "O 2p": {"electrons_per_atom": 5.1, "centre_eV": -2.03, "lower_mark_eV": -3.8, "upper_mark_eV": -0.4}}, "shares_within_0.3_eV_of_the_valence_band_top_percent": {"O 2p": 95, "Ca 3d": 2, "Ti 3d": 1, "Sr 4d": 1, "the rest": 2}, "shares_within_0.3_eV_of_the_conduction_band_bottom_percent": {"Ti 3d": 93, "O 2p": 4, "Ca 3d": 1}, "shares_of_the_highest_filled_state_percent": {"O 2p": 96, "Ca 3d": 1, "Sr 4d": 1, "Ti 3d": 1, "the rest": 1}, "shares_of_the_lowest_empty_state_percent": {"Ti 3d": 96, "Ca 3d": 3, "Sr 4d": 1, "O 2p": 1}}, "ground_state": {"method": "r²SCAN", "program": "our DFT code", "energy_above_hull_meV_per_atom": 11, "magnetic_order": "none"}, "run_times": {"this_property": ["Our DFT code, r²SCAN single point with density of states, 2 runs (20 atoms, 100 k-points, 800-point k-mesh for the density of states): 70 to 78 s each on 16 vCPUs (AMD EPYC).", "Of these, the runs added for the analysis of the shells (methods run: r²SCAN) used 21 vCPU-minutes.", "Of these, the runs added for the analysis of the band edges (methods run: r²SCAN) used 19 vCPU-minutes.", "A calculation may also rest on runs that weren't added for it."]}}